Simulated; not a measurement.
{"formula": "C10H14B2CdCl4N2O4", "space_group": "P-1", "property": "point defect", "of": {"defect": "N vacancy"}, "method": {"name": "r²SCAN+rVV10 supercell at one k-point, searched from several starting structures in PBEsol, corrected for its size, and set against HSE06's band edges", "program": "VASP 6.6.1, with our DFT code for the band edges and the permittivity, and pydefect 0.10.1 for the correction", "known_error": "Seven anion vacancies' levels were 0.6 eV from measured ones on average; formation energies were 0.5 eV off for Schottky and Frenkel pairs, nearly all in halides, and a like calculation of neutral oxygen vacancies was 0.8 eV off."}, "notes": ["Charges from +3 to −1 were calculated, in a supercell of 111 atoms whose images lie 9.3 Å apart. There, at one mean-value k-point, away from Γ, VASP relaxed twelve defect structures with PBEsol, and then, with r²SCAN+rVV10, the best at each charge that the defect held. A relaxation stops, often at its first step in the second functional, once it is predicted to gain under 4 meV more in the first or 8 meV in the second, and that gain is counted. One that runs out of steps may have up to 50 meV left. The size correction (after Kumagai and Oba) uses a static permittivity of 4.4 to 6.0 by axis.", "Only the nearest neighbours are listed, so longer bonds may be left out.", "The remaining notes are on the crystal's structure and ground state.", "The gap in r²SCAN+rVV10 is typically 20 to 30% too narrow, by our tests."], "caution": "Some of these results are doubtful; see the notes after them.", "structure": {"cell": {"a": 3.756, "b": 7.839, "c": 14.106, "alpha": 84.73, "beta": 81.66, "gamma": 79.11}, "sites": [["N", "2i", 0.4742, 0.3855, 0.7794], ["H", "2i", 0.0525, 0.0433, 0.3113], ["H", "2i", 0.1099, 0.1098, 0.5451], ["H", "2i", 0.3062, 0.5107, 0.4519], ["H", "2i", 0.3257, 0.2248, 0.2034], ["H", "2i", 0.399, 0.2821, 0.8232], ["H", "2i", 0.4707, 0.5243, 0.897], ["H", "2i", 0.5124, 0.7512, 0.3394], ["Cd", "1a", 0, 0, 0], ["B", "2i", 0.1851, 0.1916, 0.409], ["C", "2i", 0.3037, 0.345, 0.3378], ["C", "2i", 0.3574, 0.4962, 0.3755], ["C", "2i", 0.3621, 0.3369, 0.2381], ["C", "2i", 0.4678, 0.6306, 0.3156], ["C", "2i", 0.4767, 0.4737, 0.1805], ["O", "2i", 0.0696, 0.0523, 0.3799], ["O", "2i", 0.198, 0.2047, 0.5034], ["Cl", "2i", 0.0953, 0.0449, 0.8088], ["Cl", "2i", 0.3858, 0.2373, 0.0027]], "relaxed_in": "r²SCAN+rVV10", "starting_structure": "a measured one from the Crystallography Open Database"}, "values": {"stable_charges": null, "transition_levels": null, "formation_energy_with_fermi_level_at_valence_band_top_eV": null, "formation_energy_with_fermi_level_in_mid_gap_eV": null}, "ground_state": {"method": "r²SCAN+rVV10", "program": "our DFT code", "energy_above_hull_meV_per_atom": 184, "magnetic_order": "none"}, "notes_on_the_results": {"notes": ["The band edges are HSE06's, by our DFT code, 3.6 eV apart. Aligned by the mean electrostatic potential, HSE06's valence-band top lies 0.53 eV below r²SCAN+rVV10's, and its conduction-band bottom 0.39 eV above r²SCAN+rVV10's, whose gap is 2.65 eV with the supercell's settings. Unless it is said below, a deep level stays put while those edges move, so its depth changes by that edge's shift.", "The defect's levels aren't settled, since at a charge of +3 the whole cell rearranged. Started from the same rearrangement, the perfect supercell gains nothing that matters in PBEsol, so the rearrangement is the defect's own, and reaches too far for this cell.", "The study goes on without counting those runs of the defect, so none of the numbers below is settled. That leaves no calculated state at a charge of +3, though one there may be stable. It may lie far lower, so any formation energy below may be far too high, and any charge beyond those that were calculated is a guess. As the Fermi level rises through the gap, the defect's charge goes from +1 to 0, then −1. (+1/0) isn't settled: it comes out 0.94 eV above the valence-band top and 2.64 eV below the conduction-band bottom, but would move towards the trapped hole's level by as much as that one is too deep. The crossing (+1/−1) doesn't depend on that, and lies 1.59 eV above the valence-band top. (0/−1) lies 2.25 eV above the valence-band top and 1.33 eV below the conduction-band bottom: its hole traps itself on and around one C (one with 2 C and 1 H neighbours). That comes from the closed shell's own orbital, counted from the band edge, which avoids the self-interaction that spreads such a carrier. This level moves with that edge, so HSE06's shift is no part of its depth. In our tests a carrier that spreads this far over its neighbours came out 0.2 to 0.3 eV too deep in a cell of the usual size.", "At a charge of +1, one H atom nearby moves 2.3 Å, into the empty site, and then has 1 C at 1.09 Å, while one other H atom moves 1.6 Å towards the site, and 6 atoms have between them formed 1 C–H bond of 1.09 Å, 1 C–C bond of 1.53 Å and 2 C–Cl bonds of 1.88 Å. At a charge of −1, one H atom nearby moves 2.0 Å, into the empty site, and then has 1 C at 1.10 Å, and 3 atoms have between them formed 1 C–H bond of 1.10 Å and 1 C–C bond of 1.49 Å. At a charge of 0 the defect has the trapped hole. 30% of its orbital is on one C, with 52% in all on three more C and 8% on one Cl, up to 4.7 Å away. The first C's bond to H, of 1.08 Å, hardly changes, and its 2 bonds to C, of 1.35 to 1.49 Å, change by between −0.01 and +0.05 Å.", "Formation energy, not settled: 0.27 eV with the Fermi level in mid-gap (−0.68 eV at the valence-band top and −1.07 eV at the conduction-band bottom), with a chemical potential, counted from the element at 0 K, of −1.75 eV for N, in equilibrium with elemental C, Cl₂ gas at 1000 K and 1 bar, solid CH₄ from the Materials Project and solid NH₄Cl from the Materials Project. By these energies the crystal can't form from Cl₂, H₂, N₂ and O₂ at 1000 K and 1 bar (−1.20 eV for Cl, −0.71 eV for H, −1.03 eV for N and −1.10 eV for O), so, of the growths that its competing phases allow, the one that needs the least of those gases is taken, whether or not it is the best. Under the conditions that favour it least, it costs 0.51 eV more. Where the energy is below zero, the defect would form until it had moved the Fermi level. These energies put the crystal 184 meV per atom above its competing phases of other formulas, so it is taken as level with them, which narrows the chemical potentials' range or fixes them.", "At a charge of 0 the defect can capture an electron from the conduction-band bottom, which frees 1.33 eV. Its luminescence isn't settled, since its levels aren't, so these numbers are only for information. The atoms then move, by 4.7 amu^½ Å in mass-weighted distance, and give 0.66 eV to phonons, so the emission peaks at 0.67 eV. Of that relaxation, 0.23 eV is the correction for the cell's size, mostly for the ions' polarisation beyond it. The motion and its forces are only those within the cell. By the forces that set off that motion, the phonons' mean energy is 106 meV, and so the Huang–Rhys factor is 6.2. That makes the band 0.63 eV wide at half its height in the cold, and 0.64 eV at 300 K. The two states' parabolas cross 0.17 eV up, which is the classical barrier to capture without light. Any error in HSE06's gap passes into these energies.", "At a charge of +3 and −1 at least one starting structure didn't settle, or rearranged the whole cell, and is left out.", "These further numbers aren't settled. A state at a charge of +3 isn't counted, since the whole cell rearranged. If it is counted, then by r²SCAN+rVV10's own states, at +3, +1, 0 and −1, without the trapped one, the uncounted state at a charge of +3 misses being stable by 3.25 eV. A carrier in a wide orbital is counted from its band edge there, and moves with it from r²SCAN to HSE06. The energy of so spread a hole depends on the cell. At its one k-point, the perfect crystal's highest filled level lies 0.02 eV below the valence-band top."]}, "run_times": {"this_property": ["Our DFT code, r²SCAN single point, 2 runs (37 atoms): 8 s (24 k-points) and 15 s (108 k-points) on 16 vCPUs (AMD EPYC).", "Our DFT code, r²SCAN single point with band energies, 3 runs (37 atoms, 24 k-points): from 8 s (bands at 15 k-points) to 13 s (bands at 94 k-points) on 16 vCPUs (AMD EPYC), summing to 30 s.", "Our DFT code, HSE06 single point with band energies (37 atoms, 24 k-points, bands at 4 k-points): 4.9 min on 16 vCPUs (AMD EPYC).", "Our DFT code, r²SCAN single point with band energies (37 atoms, 56 k-points, bands at 4 k-points): 7 s on 16 vCPUs (AMD EPYC).", "Our DFT code, r²SCAN DFPT Γ-point phonons, permittivity and Born charges with their ground state (37 atoms, 42 k-points, further k-points of its own for the field's response): 89 s on 16 vCPUs (AMD EPYC).", "pydefect, finite-size charge corrections, 30 runs: 2 to 6 s each on 4 vCPUs (AMD EPYC), summing to 99 s.", "Its runs, timed or not, include those on the perfect crystal, and any on an element, but not those behind its hull of competing phases."]}}